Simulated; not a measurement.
{"formula": "Sr3AgSi2", "space_group": "Pnma", "property": "relaxed structure and formation energy", "method": {"name": "r²SCAN", "program": "dft", "known_error": "On alloys and other crystals with few anions or none in our tests, it missed measured formation enthalpies by 0.05 eV per atom and volumes by 1.5% on average. Its competing phases and elements may have used any of our builds. Put on one zero, their energies agreed within 0.13 meV per atom in nine of ten, but about one magnetic run in fifty ended in another state."}, "notes": ["The hull is built from a list of measured and predicted phases of these elements, in the same method. Most of those were relaxed by a learned potential and then loosely by DFT, which in a few left the potential's cell as it was.", "In our tests the cohesive energies of 22 transition metals missed by 0.4 eV per atom on average, and a compound carries its elements' errors in proportion.", "The states at the Fermi level are averaged over about 0.1 eV.", "A label such as Sr1 counts that element's sites, in the structure's order.", "The formation energy is relative to fcc Sr (ferromagnetic in r²SCAN, unlike the real metal; the moments lower that metal by about 8 meV per Sr atom), fcc Ag and diamond Si.", "Our list of phases has no other structure of this formula, so none was compared."], "structure": {"cell": {"a": 12.582, "b": 4.464, "c": 12.839}, "sites": [["Sr", "4c", 0.0586, 0.25, 0.1226], ["Sr", "4c", 0.2008, 0.25, 0.8065], ["Sr", "4c", 0.3802, 0.25, 0.0561], ["Ag", "4c", 0.1289, 0.25, 0.3694], ["Si", "4c", 0.3026, 0.25, 0.4851], ["Si", "4c", 0.468, 0.25, 0.8144]], "relaxed_in": "r²SCAN", "before_relaxation": {"source": "a guess, made by putting other elements into a known structure and scaling its cell", "space_group": "Pnma", "cell": {"a": 12.674, "b": 4.64, "c": 12.032}, "sites": [["Sr", "4c", 0.0509, 0.25, 0.1218], ["Sr", "4c", 0.2154, 0.25, 0.8051], ["Sr", "4c", 0.3783, 0.25, 0.0614], ["Ag", "4c", 0.1243, 0.25, 0.3763], ["Si", "4c", 0.3043, 0.25, 0.5032], ["Si", "4c", 0.4787, 0.25, 0.8106]]}}, "values": {"formation_energy_eV_per_atom": -0.377, "energy_above_hull_meV_per_atom": 84, "cohesive_energy_eV_per_atom": 3.31, "band_gap_eV": 0.0, "states_at_fermi_level_per_eV_per_atom": 0.69, "unenhanced_sommerfeld_coefficient_mJ_per_K2_per_mol_of_atoms": 1.62, "density_g_per_cm3": 3.93, "volume_Å3_per_atom": 30.04, "magnetic_order": "none", "dimensions_of_bonding": 3, "is_polar": false, "nearest_neighbours_Å": {"Ag–Si": 2.64, "Sr–Ag": 3.2}, "neighbours": {"Sr1": "1 Ag at 3.29 Å, 5 Si (4 at 3.34 and 1 at 3.51 Å) and 5 Sr (2 at 4.06 and 3 at 4.13 Å)", "Sr2": "2 Ag at 3.20 Å, 4 Si (2 at 3.20, 1 at 3.31 and 1 at 3.36 Å) and 5 Sr (1 at 3.92, 2 at 4.04 and 2 at 4.06 Å)", "Sr3": "3 Ag (1 at 3.27 and 2 at 3.28 Å), 5 Si (1 at 3.29, 2 at 3.33 and 2 at 3.38 Å) and 6 Sr at 3.92 to 4.13 Å", "Ag": "3 Si at 2.64 Å and 6 Sr at 3.20 to 3.29 Å", "Si1": "1 Ag at 2.64 Å and 7 Sr at 3.20 to 3.51 Å", "Si2": "2 Ag at 2.64 Å (115° apart) and 7 Sr at 3.29 to 3.38 Å"}, "lowest_mixture_of_other_formulas": [{"formula": "SrSi", "space_group": "Cmcm", "share_of_atoms": 0.667, "formation_energy_eV_per_atom": -0.547, "structure_is_from": "the Materials Project"}, {"formula": "SrAg", "space_group": "Pnma", "share_of_atoms": 0.333, "formation_energy_eV_per_atom": -0.289, "structure_is_from": "the Materials Project"}], "energy_above_that_mixture_meV_per_atom": 84}, "notes_on_the_results": {"notes": ["DFT reaches this structure both by itself and after a learned potential has taken the relaxation's first steps. No distortion of lower symmetry was looked for, except any that an order of spins or orbitals brings, so the crystal may be unstable against one.", "No lower state came from starting with parallel or opposed spins."]}, "run_times": {"relaxation_and_ground_state": ["The learned potential PET-MAD, first guess at the structure, which DFT may not use (24 atoms): 17 s on 4 vCPUs (AMD EPYC).", "r²SCAN single point, 3 runs (24 atoms): from 21 s (12 k-points, spin-polarised) to 32 s (48 k-points, light settings) on 4 vCPUs, summing to 85 s.", "r²SCAN single point, 10 runs: from 16 s (24 atoms, 60 k-points, light settings) to 65 s (48 atoms, 24 k-points, spin-polarised, light settings) on 16 vCPUs (Intel Xeon), summing to 5.2 min.", "r²SCAN relaxation, 3 runs (24 atoms): from 15 s (48 k-points, 4 steps) to 41 s (24 k-points, spin-polarised, 5 steps) on 16 vCPUs, summing to 93 s.", "r²SCAN single point with band energies (24 atoms, 84 k-points, bands at 81 k-points): 52 s on 16 vCPUs (Intel Xeon).", "Together these used 2.1 vCPU-hours."]}}